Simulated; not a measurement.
{"material": "amorphous SiO₂/largely crystalline HfO₂ with an oxide layer of Ga, at 10.9×10¹⁴ cations/cm²", "family": "thinner and thicker dipole layers between amorphous silica and largely crystalline hafnia", "design": {"dopant": "Ga", "codopant": null, "share": 50, "cations": 12}, "added_cations_1e14_per_cm2": {"Ga": 10.88}, "method": "Learned potentials made this structure. NEP89 quenched the two films, and PET-MAD relaxed them, and then, with every mass set to 25 u, melted the middle of the stack at 5000 K, held it at 3200 K for 4.5 ps, cooled it to 1400 K in 9 ps and then to 100 K, and relaxed it. r²SCAN at 500 eV (PAW, Γ point, dipole correction) then relaxed it for up to 12 steps, towards 0.12 eV/Å. Atoms tagged 0 stayed where the potentials put them, and those tagged 2 moved as one body. The undoped stacks' and crystalline oxides' values were calculated beforehand in the DFT code, with the same PAW files. A threshold shift is the vacuum step of a blank, which is the same stack with a layer of HfO₂, less this stack's. The blank's layer has as many cations as this one. What HSE06 adds to the blank is taken from a blank with eight. No cell was tested for whether bonds still join the silica to the hafnia.", "check_against_measurements": "At this dose the method failed its check. With La, Al and Y, mean shifts from the blank were 0.37 V off, where predicting no shift gives 0.29, though the three came out in the measured order. From the stack with no layer, which wasn't the check's zero, they were 0.20 V off. The measured values were interpolated or scaled from other doses, and the other elements and quantities are unchecked at this one. No measured shift was compared for Ga.", "limits": "There is no silicon channel, gate metal or fixed charge, and the layer was put at the interface by hand. The potentials have no explicit long-range electrostatics. PET-MAD's energies favour large dipoles more than r²SCAN's do, so it probably exaggerates differences between layers. The slab's free faces can set its gap. The melt's height is fixed by an assumed volume for each oxide, which the added thickness mostly repeats.", "note": "This is one small glass. Its step scatters from glass to glass by 0.6 to 1.2 V, depending on the layer, so only the mean of many is a prediction. A state's shares are as the DFT code divides it among the atoms, and another division would give other shares.", "zero_of_the_shifts": "The blank only adds HfO₂ to HfO₂, which should shift nothing, yet its vacuum step lies 0.41 ± 0.05 V from that of the stack with no layer, for an unknown cause. So the zero of these shifts is unsure by about that much, and those from the blank were mostly more negative than the measured ones.", "threshold_shift_of_all_cells_V": {"mean": 0.132, "standard_error": 0.076, "cells": 128, "mean_from_the_stack_with_no_layer": 0.542}, "r2SCAN": {"vacuum_step_hafnia_less_silica_eV": -1.628, "slab_gap_eV": 3.406, "highest_filled_state_shares": {"O": 0.94, "Si": 0.01, "Hf": 0.0, "Ga": 0.04}, "lowest_empty_state_shares": {"O": 0.56, "Si": 0.03, "Hf": 0.04, "Ga": 0.38}, "threshold_shift_V": -0.059, "largest_force_left_eV_per_angstrom": 0.112, "dopants": {"Ga": {"effective_coordination_number": 4.15, "oxygen_bond_angstrom": 1.88, "share_of_its_oxygens_on_Si": 0.34, "share_of_its_oxygens_on_Hf": 0.5}}, "Si_O_Si_bridges": 43, "oxygens_on_one_Si": 10, "O_O_bonds": 0}, "structure_from_the_learned_potentials": {"cell_angstrom": [10.5, 10.5, 29.0], "elements": "O O O O O Si O Si O O O O Si O Si O Si O Si O O O O Si O Si Si Si O Si O O O Si O Si Si O Si Si O O Si O O Si O Si O O O O O O O Si Si O O O O Si O O O O O O Si O O Si O Hf O O O O Hf Hf O O Hf O O Hf O O Hf O Hf O O O O O Hf O Hf O O O O O O O Hf O O O Hf Hf Hf O O Hf O Hf Hf O O O Hf Hf Hf O O O O O O Hf Hf Hf O O Hf O O O O O O Hf O O O O O Ga Ga O Ga O O Ga O Ga O Ga O O O Ga Ga O O Ga Ga Ga O O O Ga", "tags": "000101110101011001100000000101101110000000101101110011000101111110111101122221211211221121212222121122221221211221121212221111222112111211111212111111111111111111111111111111", "positions_angstrom": [[1.98, 3.914, 7.765], [7.871, 2.614, 7.882], [5.545, 5.747, 6.386], [4.906, 8.004, 10.091], [4.013, 0.08, 5.806], [2.734, 3.41, 11.917], [4.944, 5.418, 10.45], [1.306, 5.802, 11.166], [9.98, 6.447, 5.005], [8.552, 4.694, 12.804], [4.756, 4.007, 8.154], [4.591, 1.295, 12.275], [0.583, 4.335, 8.494], [7.314, 9.216, 9.749], [3.216, 0.531, 11.985], [0.914, 9.46, 8.744], [7.845, 2.907, 6.267], [1.56, 4.5, 12.126], [1.897, 0.158, 9.36], [8.814, 4.104, 5.746], [8.344, 1.584, 5.432], [6.611, 7.559, 8.064], [1.002, 4.284, 5.351], [5.262, 9.753, 6.422], [1.362, 9.98, 6.23], [8.335, 0.04, 5.954], [10.143, 5.045, 5.845], [8.385, 3.313, 11.983], [5.351, 8.254, 5.799], [8.786, 5.05, 14.339], [9.635, 2.425, 12.397], [2.798, 0.661, 8.058], [0.253, 6.73, 11.994], [7.943, 10.402, 10.663], [3.951, 3.727, 12.884], [9.176, 7.733, 5.643], [5.084, 4.227, 6.585], [10.095, 8.07, 6.94], [2.203, 3.553, 6.176], [0.196, 9.522, 7.295], [6.27, 3.27, 6.017], [4.989, 9.603, 8.009], [5.907, 1.9, 11.585], [9.394, 0.018, 7.209], [8.691, 1.008, 9.756], [4.632, 3.969, 9.766], [2.123, 1.965, 5.871], [4.265, 6.811, 10.998], [9.006, 10.171, 11.937], [5.624, 2.792, 10.272], [6.756, 10.362, 6.294], [8.835, 9.25, 5.025], [4.466, 7.22, 12.551], [2.883, 9.885, 13.02], [10.26, 2.956, 8.667], [2.582, 0.539, 6.459], [6.294, 7.138, 6.516], [3.073, 10.422, 10.484], [7.734, 7.048, 5.835], [5.733, 3.325, 15.231], [8.35, 3.539, 10.373], [0.323, 7.044, 13.591], [9.67, 8.166, 14.007], [2.643, 6.641, 10.784], [2.144, 1.848, 12.237], [10.331, 5.324, 7.447], [3.169, 3.483, 10.34], [0.67, 5.214, 9.822], [8.798, 2.516, 9.182], [6.958, 2.711, 12.504], [3.7, 4.014, 5.768], [5.929, 8.66, 9.029], [6.583, 2.908, 17.951], [1.86, 7.361, 22.468], [5.357, 0.678, 23.995], [0.109, 0.991, 22.169], [5.356, 3.485, 23.933], [8.798, 7.687, 20.363], [8.86, 2.111, 22.463], [5.341, 1.254, 18.471], [7.634, 9.358, 14.94], [1.857, 0.678, 23.99], [3.602, 3.739, 19.865], [8.744, 1.02, 15.485], [5.361, 8.738, 23.942], [5.36, 7.362, 22.472], [9.904, 2.418, 17.996], [1.863, 0.342, 16.45], [3.61, 10.026, 23.567], [2.025, 7.634, 20.339], [0.111, 10.028, 23.565], [5.307, 7.676, 20.367], [3.609, 0.992, 22.175], [8.86, 5.926, 23.993], [5.355, 5.924, 23.995], [7.113, 8.77, 21.99], [1.932, 0.902, 18.48], [0.109, 6.244, 22.173], [6.589, 4.585, 16.305], [5.424, 2.374, 20.274], [1.858, 5.924, 23.988], [3.609, 6.245, 22.173], [1.856, 3.485, 23.928], [7.109, 6.246, 22.18], [3.362, 1.422, 14.788], [3.603, 3.514, 21.978], [0.107, 4.774, 23.558], [5.436, 10.23, 19.898], [0.109, 8.765, 21.987], [10.273, 5.72, 14.464], [0.102, 3.69, 19.683], [3.605, 4.775, 23.559], [5.358, 2.11, 22.466], [8.775, 2.379, 20.265], [3.699, 7.677, 18.253], [7.11, 10.028, 23.571], [5.451, 4.895, 20.167], [1.858, 2.11, 22.459], [7.165, 9.153, 19.948], [1.862, 8.736, 23.936], [8.858, 3.486, 23.932], [0.104, 3.516, 21.974], [1.892, 6.303, 18.716], [5.376, 6.385, 18.764], [0.166, 9.004, 19.931], [0.084, 10.469, 18.491], [7.107, 3.519, 21.98], [7.109, 0.996, 22.181], [8.861, 8.737, 23.945], [0.71, 2.92, 15.451], [5.296, 6.171, 16.592], [7.107, 4.776, 23.564], [7.12, 3.767, 19.781], [3.702, 9.009, 19.834], [0.162, 7.452, 18.663], [8.864, 0.679, 23.992], [8.744, 6.629, 18.6], [0.684, 4.693, 17.896], [1.666, 2.29, 20.088], [8.886, 10.144, 20.277], [7.105, 5.296, 18.249], [3.618, 8.768, 21.985], [1.991, 6.46, 16.627], [8.86, 7.364, 22.473], [8.557, 3.964, 15.569], [0.353, 0.396, 13.691], [3.903, 8.635, 15.344], [3.586, 2.342, 18.361], [1.996, 10.108, 20.037], [4.045, 3.158, 14.62], [1.503, 1.291, 14.885], [1.808, 7.362, 14.008], [3.735, 10.432, 16.018], [7.018, 7.826, 18.467], [5.494, 0.524, 16.453], [1.509, 4.616, 16.186], [3.678, 10.334, 18.119], [3.68, 7.069, 16.342], [7.519, 6.021, 14.761], [3.337, 8.225, 13.549], [8.982, 7.037, 16.73], [6.598, 0.5, 11.252], [8.982, 4.907, 19.78], [7.278, 0.173, 16.252], [0.141, 1.042, 11.875], [1.772, 4.834, 20.169], [3.151, 4.359, 15.61], [9.049, 0.991, 18.962], [9.168, 10.084, 13.914], [9.577, 2.51, 16.181], [3.663, 5.197, 18.513], [7.475, 0.247, 18.159], [0.814, 1.008, 10.2], [8.277, 7.672, 15.262]]}, "structure_after_r2SCAN": {"cell_angstrom": [10.5, 10.5, 29.0], "elements": "O O O O O Si O Si O O O O Si O Si O Si O Si O O O O Si O Si Si Si O Si O O O Si O Si Si O Si Si O O Si O O Si O Si O O O O O O O Si Si O O O O Si O O O O O O Si O O Si O Hf O O O O Hf Hf O O Hf O O Hf O O Hf O Hf O O O O O Hf O Hf O O O O O O O Hf O O O Hf Hf Hf O O Hf O Hf Hf O O O Hf Hf Hf O O O O O O Hf Hf Hf O O Hf O O O O O O Hf O O O O O Ga Ga O Ga O O Ga O Ga O Ga O O O Ga Ga O O Ga Ga Ga O O O Ga", "tags": "000101110101011001100000000101101110000000101101110011000101111110111101122221211211221121212222121122221221211221121212221111222112111211111212111111111111111111111111111111", "positions_angstrom": [[1.98, 3.914, 7.765], [7.871, 2.614, 7.882], [5.545, 5.747, 6.386], [4.871, 7.958, 10.039], [4.013, 0.08, 5.806], [2.763, 3.388, 11.862], [4.999, 5.372, 10.445], [1.333, 5.769, 11.161], [9.98, 6.447, 5.005], [8.812, 4.676, 12.693], [4.756, 4.007, 8.154], [4.651, 1.246, 12.211], [0.583, 4.335, 8.494], [7.209, 9.279, 9.798], [3.253, 0.529, 11.956], [0.914, 9.46, 8.744], [7.845, 2.907, 6.267], [1.576, 4.458, 12.108], [1.906, 0.149, 9.346], [8.814, 4.104, 5.746], [8.344, 1.584, 5.432], [6.611, 7.559, 8.064], [1.002, 4.284, 5.351], [5.262, 9.753, 6.422], [1.362, 9.98, 6.23], [8.335, 0.04, 5.954], [10.143, 5.045, 5.845], [8.389, 3.31, 11.95], [5.351, 8.254, 5.799], [8.915, 5.034, 14.236], [9.503, 2.253, 12.36], [2.798, 0.661, 8.058], [0.298, 6.726, 11.973], [7.99, 10.399, 10.669], [4.024, 3.706, 12.769], [9.176, 7.733, 5.643], [5.084, 4.227, 6.585], [10.095, 8.07, 6.94], [2.203, 3.553, 6.176], [0.196, 9.522, 7.295], [6.27, 3.27, 6.017], [4.989, 9.603, 8.009], [5.951, 1.968, 11.616], [9.394, 0.018, 7.209], [8.736, 0.964, 9.709], [4.659, 3.936, 9.753], [2.123, 1.965, 5.871], [4.309, 6.757, 10.975], [9.112, 10.039, 11.852], [5.639, 2.737, 10.234], [6.756, 10.362, 6.294], [8.835, 9.25, 5.025], [4.564, 7.198, 12.507], [2.956, 9.914, 13.04], [10.26, 2.956, 8.667], [2.582, 0.539, 6.459], [6.294, 7.138, 6.516], [3.057, 10.369, 10.483], [7.734, 7.048, 5.835], [5.698, 3.404, 15.201], [8.343, 3.501, 10.344], [0.432, 7.054, 13.556], [9.775, 8.144, 13.999], [2.688, 6.577, 10.795], [2.192, 1.838, 12.212], [10.331, 5.324, 7.447], [3.178, 3.466, 10.288], [0.675, 5.21, 9.82], [8.809, 2.485, 9.163], [6.898, 2.938, 12.509], [3.7, 4.014, 5.768], [5.903, 8.652, 9.021], [6.67, 2.889, 17.79], [1.897, 7.377, 22.273], [5.394, 0.694, 23.801], [0.146, 1.008, 21.975], [5.394, 3.501, 23.739], [8.836, 7.698, 20.183], [8.898, 2.127, 22.268], [5.383, 1.264, 18.284], [7.678, 9.31, 14.821], [1.894, 0.695, 23.796], [3.621, 3.753, 19.664], [8.804, 0.966, 15.332], [5.398, 8.754, 23.747], [5.398, 7.378, 22.278], [9.972, 2.41, 17.811], [1.883, 0.304, 16.264], [3.648, 10.043, 23.372], [2.052, 7.656, 20.144], [0.148, 10.045, 23.371], [5.358, 7.694, 20.177], [3.646, 1.009, 21.981], [8.897, 5.942, 23.798], [5.392, 5.941, 23.801], [7.151, 8.786, 21.796], [1.959, 0.906, 18.282], [0.146, 6.261, 21.979], [6.703, 4.616, 16.173], [5.465, 2.378, 20.083], [1.895, 5.941, 23.794], [3.646, 6.262, 21.978], [1.893, 3.502, 23.734], [7.146, 6.262, 21.986], [3.421, 1.519, 14.74], [3.64, 3.531, 21.784], [0.144, 4.79, 23.363], [5.478, 10.236, 19.695], [0.146, 8.782, 21.793], [10.43, 5.688, 14.446], [0.142, 3.696, 19.474], [3.643, 4.791, 23.365], [5.395, 2.127, 22.272], [8.817, 2.38, 20.072], [3.744, 7.676, 18.08], [7.148, 10.044, 23.377], [5.457, 4.897, 19.987], [1.895, 2.126, 22.265], [7.209, 9.158, 19.752], [1.9, 8.752, 23.742], [8.895, 3.503, 23.737], [0.142, 3.532, 21.78], [1.919, 6.332, 18.532], [5.41, 6.391, 18.592], [0.203, 9.02, 19.741], [0.114, 10.469, 18.292], [7.145, 3.536, 21.786], [7.147, 1.012, 21.987], [8.898, 8.754, 23.75], [0.768, 2.926, 15.266], [5.369, 6.174, 16.428], [7.145, 4.792, 23.37], [7.143, 3.763, 19.615], [3.745, 9.021, 19.635], [0.175, 7.484, 18.461], [8.901, 0.695, 23.798], [8.8, 6.597, 18.455], [0.673, 4.744, 17.693], [1.703, 2.305, 19.887], [8.932, 10.156, 20.104], [7.13, 5.286, 18.125], [3.655, 8.785, 21.791], [1.973, 6.566, 16.478], [8.898, 7.381, 22.278], [8.633, 3.923, 15.415], [0.421, 0.348, 13.581], [4.007, 8.617, 15.248], [3.628, 2.354, 18.167], [2.035, 10.125, 19.833], [4.034, 3.276, 14.551], [1.577, 1.301, 14.718], [1.928, 7.358, 13.905], [3.774, 10.424, 15.871], [7.087, 7.821, 18.276], [5.546, 0.52, 16.275], [1.41, 4.777, 15.918], [3.717, 10.346, 17.926], [3.712, 6.992, 16.158], [7.605, 5.984, 14.536], [3.454, 8.242, 13.472], [8.959, 6.813, 16.542], [6.828, 0.641, 11.447], [9.022, 4.9, 19.629], [7.315, 0.147, 16.094], [0.122, 0.974, 11.797], [1.795, 4.851, 19.968], [3.073, 4.594, 15.311], [9.089, 0.994, 18.778], [9.248, 10.048, 13.842], [9.658, 2.461, 15.994], [3.684, 5.205, 18.31], [7.524, 0.233, 17.986], [0.856, 1.056, 10.163], [8.292, 7.628, 15.139]]}, "run_times": ["melt and quench of 2 cells with the learned potential PET-MAD, 64 runs (174 atoms): 2,351 to 6,699 s each on 4 vCPUs (AMD EPYC, Intel Xeon).", "r²SCAN relaxation, 128 runs (174 atoms): 99 to 1,350 s each on 16 vCPUs (AMD EPYC, Intel Xeon).", "HSE06 single point, 4 runs (174 atoms): 418 to 975 s each on 16 vCPUs (AMD EPYC, Intel Xeon)."]}